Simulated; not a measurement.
{"formula": "Cu6Ag", "space_group": "Immm", "property": "electric field gradients and quadrupole couplings", "method": {"name": "r²SCAN", "program": "dft", "known_error": "In our tests on 74 crystals, 83 quadrupole couplings of various elements lay typically 10% from the measured ones, and within 25% four times in five, though small ones can be far off."}, "caution": "Some of these results are doubtful; see the notes after them.", "values": {"sites": null}, "structure": {"cell": {"a": 2.638, "b": 3.479, "c": 18.807}, "sites": [["Cu", "4i", 0, 0, 0.1485], ["Cu", "4i", 0, 0, 0.2835], ["Cu", "4i", 0, 0, 0.4172], ["Ag", "2a", 0, 0, 0]], "relaxed_in": "r²SCAN", "starting_structure": "a calculated one from the Open Quantum Materials Database"}, "ground_state": {"method": "r²SCAN", "program": "dft", "energy_above_hull_meV_per_atom": 57, "magnetic_order": "none"}, "notes_on_the_results": {"notes": ["The gradients are for atoms at rest. Vzz is the tensor's principal value of largest size, in 10²¹ V/m², and η its asymmetry. C_Q is the size of eQVzz/h, for ⁶³Cu, which has spin 3/2 and Q = −220 mb (Stone, IAEA, INDC(NDS)-0833, 2021). A site's number counts its element's sites in the structure's order. None is given as a value, since a gradient at Cu didn't settle.", "The gradient at Cu1 didn't settle, since its Vzz of about +0.28 changes by 0.17 on a coarser mesh of k-points.", "The gradient at Cu2 didn't settle, since its Vzz of about −0.20 changes by 0.22 on a coarser mesh of k-points.", "The gradient at Cu3 didn't settle, since its Vzz of about +0.15 changes by 0.11 on a coarser mesh of k-points.", "Vzz at other sites: Ag +2.61.", "At another element's site that isn't called unsure, a coarser mesh of k-points may change the gradient by up to a quarter, or by 0.04 × 10²¹ V/m² where it is small."]}, "run_times": {"this_property": ["r²SCAN single point with electric field gradients, 2 runs (7 atoms): 17 s (2,304 k-points) and 40 s (5,184 k-points) on 16 vCPUs."]}}